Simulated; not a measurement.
{"fragment": "MoO2Cl2", "formula": "MoO2Cl2", "face": "Mo₃Si(110)", "about": "Part of a network of reactions for the thermal atomic layer deposition of Mo3Si on itself. The slab was cut from the crystal at rev-vdW-DF2's lattice (a = 4.891 Å), and is 6.7 Å thick, with its lowest 44% of atoms held and Si outermost. In rev-vdW-DF2 it had the lowest surface energy of 15 endings of 5 low-index faces that aren't polar, each in its smallest cell, at chemical potentials midway between those of the film's equilibria with its two neighbouring solids. In rev-vdW-DF2's tests of this slab with Cl, CO and an adatom, a finer k-mesh than the energies' moved an energy of adsorption by up to 0.008 eV (0.5%), a wider cell (where the site was the same) by 0.005 eV (0.3%), and more held layers by 0.05 eV (3.1%), where the percentages are of those energies' mean size.", "method": "Plane-wave PAW DFT. rev-vdW-DF2 made the structures and vibrations, from starts that learned potentials proposed, and r²SCAN+rVV10, optB88-vdW and RPBE are single points on those structures. optB88-vdW is close kin to rev-vdW-DF2, so their agreement shows little, and RPBE has no dispersion, so it binds large fragments too weakly. A star marks what is adsorbed. Each fragment is alone in its cell on a clean face, where a film that grows is crowded and rough. Energies are electronic, with no zero-point energy unless they say so. The slab is Mo48Si24, with its lowest 32 atoms held, in a cell of 1.35 nm² by 22.5 Å, with a dipole correction. Its k-mesh is 2×2 shifted for structures and 3×3 shifted for energies, which are extrapolated from a Gaussian smearing of 0.2 eV. Each energy had a search for lower electronic states. rev-vdW-DF2's also tested for a magnet, and the other methods have spin only where it found one. Free molecules and solids were relaxed in rev-vdW-DF2 too, in cells and meshes of their own, and each method has one cutoff for them and the slab. Atoms count as bonded within 1.22 times the sum of their covalent radii plus 0.1 Å, and hollows of different stacking aren't told apart. Wavenumbers are with the slab held still, so by the reduced mass the stretch of a bond to one of its atoms is too low, by up to about half where that atom is much the lighter.", "search": "The learned potential PET-MAD relaxed 112 starts, which were made by bringing the free molecule down onto the face, and as that could put its centre on the slab, 72 more that were docked. It then tried 96 changes to the lowest. Another learned potential relaxed 144 more starts. DFT relaxed 4 of the proposed structures.", "known_errors": ["Against 9 binding energies of H, O and small molecules on Ru, Rh and Ir, derived from measurements, the mean absolute error was 0.33 eV (29% of the mean size) in rev-vdW-DF2, 0.49 (43%) in r²SCAN+rVV10, 0.33 (29%) in optB88-vdW and 0.29 (25%) in RPBE. In rev-vdW-DF2, all of them were too strong. RPBE's error is mostly that of NH₃ and two alkanes, which it binds too weakly or not at all. In rev-vdW-DF2, 7 differences between them of over 0.2 eV (0.61 on average) were 25% off, and 100% had the right sign. So rev-vdW-DF2 missed our pass mark (0.2 eV and 25%, with differences under 50% off and 85% right in sign). Trends between faces are barely tested. No measured case had a halogen, a precursor or a large ligand, or was on Mo or a compound.", "In all 26 whole reactions that were checked against tabulated enthalpies (of metal halides, carbonyls and RuO₄), all four methods put the way from the gaseous precursor to the film too far uphill, by a mean 1.6 to 1.9 eV a molecule (47% to 57% of the mean size). Their spread doesn't show this error, and how it's shared among the steps is unknown.", "A random 75 early fragments were searched again, about three times as hard and from another seed. In rev-vdW-DF2 that found a state over 0.1 eV lower (3% of a mean formation energy) in 6 of them, by at most 0.8 eV. The larger ones among them had had about 50 to 65 starts on PET-MAD, where later ones have 112."], "first_starts_that_became_something_else_on_PET-MAD": {"MoO2Cl* + Cl*": 12}, "adsorption_energy_eV": {"reaction": "MoO2Cl2(g) → MoO2Cl2*", "rev-vdW-DF2": -2.97, "r²SCAN+rVV10": -3.19, "optB88-vdW": -2.95, "RPBE": -0.97, "range": "2.22 eV, 88% of their mean size (0.24 eV without RPBE)", "signs": "agree"}, "formation_energy_eV": {"reaction": "Mo(solid) + 2 HCl(g) + 2 H2O(g) → MoO2Cl2* + 3 H2(g)", "rev-vdW-DF2": -3.48, "r²SCAN+rVV10": -3.51, "optB88-vdW": -3.8, "RPBE": -1.71, "range": "2.09 eV, 67% of their mean size (0.32 eV without RPBE)", "signs": "agree"}, "desorption": {"about": "Whole, by detailed balance with an ideal gas, assuming that every collision sticks with no barrier, on 15 sites a nm². It may react sooner. The adsorbate's atoms vibrate harmonically on a rigid slab, with imaginary modes and those under 50 cm⁻¹ raised to that, which understates the entropy of what is loosely bound.", "°C": [200, 300, 400], "rev-vdW-DF2_zero_point_change_on_adsorbing_eV": 0.02, "free_energy_of_adsorption_at_10_Pa_eV": {"rev-vdW-DF2": [-1.51, -1.22, -0.93], "r²SCAN+rVV10": [-1.73, -1.44, -1.15], "optB88-vdW": [-1.5, -1.2, -0.91], "RPBE": [0.49, 0.78, 1.07]}, "log10_rate_constant_per_s": {"rev-vdW-DF2": [-12.4, -7.0, -3.3], "r²SCAN+rVV10": [-14.7, -8.9, -4.9], "optB88-vdW": [-12.2, -6.9, -3.2], "RPBE": [8.9, 10.6, 11.7], "range": [23.6, 19.5, 16.6], "range_without_RPBE": [2.5, 2.0, 1.7]}}, "in_rev-vdW-DF2": {"bonded": "Mo to 3 Mo and 3 Si; Cl to 1 Mo (×2); O to 1 Mo and 1 Si (×2)", "bonds_to_the_slab_Å": {"Mo1–Si(s)": [2.37, 3.18, 3.18], "Mo1–Mo(s)": [2.69, 2.86, 2.86], "Cl2–Mo(s)": [2.76], "Cl3–Mo(s)": [2.76], "O4–Si(s)": [1.7], "O4–Mo(s)": [2.2], "O5–Si(s)": [1.7], "O5–Mo(s)": [2.2]}, "own_bonds_Å": {"Mo1–Cl2": 2.54, "Mo1–Cl3": 2.54, "Mo1–O4": 2.06, "Mo1–O5": 2.06}, "bader_charge_e": -2.79, "bader_charges_e": {"Mo1": 1.02, "Cl2": -0.57, "Cl3": -0.57, "O4": -1.34, "O5": -1.34}, "work_function_eV": {"clean": 4.7, "with_it": 5.18}, "d_band_centre_of_the_bonded_atoms_when_clean_eV": -0.33, "largest_move_of_a_slab_atom_Å": 0.19, "wavenumbers_cm-1": "90 100 108 125 138 163 217 247 247 283 330 440 468 581 626", "poses_and_their_eV_above_it_on_the_structures_mesh": [["Mo to 3 Mo and 3 Si; Cl to 1 Mo (×2); O to 1 Mo and 1 Si (×2)", 0.0], ["Mo to 3 Mo and 2 Si; Cl to 1 Mo (×2); O to 1 Si (×2)", 0.16], ["Mo to 2 Mo and 2 Si; Cl to 1 Mo; O to 1 Mo and 1 Si; O to 1 Si", 0.2], ["Mo to 2 Mo and 2 Si; Cl to 1 Mo; O to 1 Mo and 1 Si (×2)", 0.28]], "structure_Å": "Mo1 0.00 0.00 1.01; Cl2 2.37 0.09 1.93; Cl3 -0.71 2.26 1.93; O4 -1.99 -0.53 1.19; O5 0.16 -2.05 1.19; Mo(s) -0.91 0.86 -1.57; Mo(s) 1.11 -0.57 -1.57; Mo(s) -1.31 -1.86 -0.43; Si(s) 1.22 1.73 -0.07; Si(s) -3.03 0.16 0.05; Si(s) 1.16 -2.80 0.05; Mo(s) 3.53 0.67 -0.51; Mo(s) -0.55 3.55 -0.51"}, "run_times": ["a search for a fragment's poses with the learned potential PET-MAD (77 atoms): 791 s on 16 vCPUs (AMD EPYC).", "relaxations with a learned potential, and not DFT (77 atoms): 26 s on one shared H100.", "rev-vdW-DF2 relaxation of a slab, 5 runs (72 to 77 atoms): 31 to 225 s each on 16 vCPUs (AMD EPYC).", "rev-vdW-DF2 single point on a slab, with a search for lower electronic states, 3 runs (72 to 77 atoms): 19 to 296 s each on 16 vCPUs (AMD EPYC).", "r²SCAN+rVV10 single point on a slab, with a search for lower electronic states, 2 runs (72 to 77 atoms): 95 to 184 s each on 16 vCPUs (AMD EPYC).", "optB88-vdW single point on a slab, with a search for lower electronic states, 2 runs (72 to 77 atoms): 30 to 56 s each on 16 vCPUs (AMD EPYC).", "RPBE single point on a slab, with a search for lower electronic states, 2 runs (72 to 77 atoms): 38 to 39 s each on 16 vCPUs (AMD EPYC).", "rev-vdW-DF2 force constants of an adsorbate by finite differences in the DFT code (77 atoms): 641 s on 16 vCPUs (AMD EPYC)."]}